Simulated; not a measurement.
{"formula": "Na2Zn(SeO4)2·2H2O", "space_group": "P-1", "property": "band gap under pressure", "method": {"name": "r²SCAN, from cells of slightly less and more volume with the shape and atoms relaxed, at 0 K", "program": "dft", "known_error": "In our tests of r²SCAN on nine mostly stiff crystals without moments, the gap's dE/d ln V was on average 1.0 eV from the measured one and its dE/dP 7 meV per GPa, though a soft crystal's error per GPa can be many times that."}, "notes": ["The remaining notes are on the crystal's structure and ground state.", "The gap in r²SCAN is typically 20 to 30% too narrow, by our tests."], "structure": {"cell": {"a": 5.543, "b": 5.935, "c": 7.137, "alpha": 108.23, "beta": 98.67, "gamma": 107.84}, "sites": [["Na", "2i", 0.3435, 0.7195, 0.25], ["Zn", "1a", 0, 0, 0], ["H", "2i", 0.0805, 0.1536, 0.7026], ["H", "2i", 0.1407, 0.124, 0.3893], ["Se", "2i", 0.3291, 0.6639, 0.7597], ["O", "2i", 0.0713, 0.9599, 0.271], ["O", "2i", 0.0819, 0.6595, 0.8664], ["O", "2i", 0.2847, 0.3635, 0.6277], ["O", "2i", 0.3486, 0.8297, 0.6155], ["O", "2i", 0.3994, 0.229, 0.0509]], "relaxed_in": "r²SCAN", "starting_structure": "a measured one from the Crystallography Open Database"}, "values": {"gap_slope_with_pressure_meV_per_GPa": 47.8, "gap_slope_with_log_volume_eV": -2.28, "least_direct_gap_slope_with_log_volume_eV": -2.78, "hydrostatic_bulk_modulus_GPa": 47.7}, "ground_state": {"method": "r²SCAN", "program": "dft", "energy_above_hull_meV_per_atom": 0, "band_gap_eV": 4.1, "magnetic_order": "none"}, "notes_on_the_results": {"notes": ["With 2% less and more volume (steps of 0.02 in ln V), and the shape and atoms relaxed, the pressure changes by +1.01 and −0.90 GPa, which is a bulk modulus of 47.7 GPa. Each 1% of volume changes a by 0.29%, b by 0.29% and c by 0.48%, and the angles too.", "The r²SCAN gap changes by +45 meV when squeezed and by −46 meV when stretched, so dE/d ln V is −2.28 eV and dE/dP is 47.8 meV per GPa.", "The least direct gap changes by +55 meV when squeezed and by −56 meV when stretched, so its dE/d ln V is −2.78 eV and its dE/dP is 58.3 meV per GPa."]}, "run_times": {"this_property": ["r²SCAN relaxation in a fixed cell, 11 runs (19 atoms, 210 k-points): from 17 s (2 steps) to 1.9 min (6 steps) on 16 vCPUs (AMD EPYC), summing to 6.7 min.", "r²SCAN single point with band energies, 3 runs (19 atoms, 48 k-points, bands at 93 k-points): 9 to 28 s each on 16 vCPUs (AMD EPYC), summing to 47 s.", "Together these used 2.0 vCPU-hours."]}}